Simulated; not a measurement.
{"formula": "SrCu3O4", "space_group": "Cmmm", "property": "surface energy and band edges", "of": {"face": "(1 1 1)", "termination": "O, with Cu at 0.35 Å, O at 0.73 Å and SrCu at 1.07 Å beneath it as cut"}, "method": {"name": "r²SCAN on a slab, with HSE06 for the band edges that are marked so", "program": "dft", "known_error": "Magnets with a gap are untested, and on ten faces of other crystals ionisation energies were on average 0.8 eV too low in r²SCAN and 0.4 eV off in HSE06, and up to 1.7 and 1.1 too low."}, "notes": ["The slab was started in the crystal's magnetic order, and no other was tried at the face.", "The band edges are the crystal's own, and leave out the face's states in the gap.", "The moments are sizes, for each element's outermost atoms, however deep those lie. Each is within a sphere whose radius is about 0.4 of its atom's shortest bond, so a change in that bond at the face changes the value by that alone.", "The cut breaks 10.8 Sr–O (2.64 Å) and 5.4 Cu–O (1.93 Å) bonds per nm², for the two new faces together.", "The slab's atoms weren't shaken in DFT, so any distortion that orders the orbitals at the face may have been missed. In our tests with a U on six faces whose ions have a choice of orbitals, shaking lowered two surface energies, by 12 and 23%.", "The slab is bare and stoichiometric. A learned potential (PET-OMat) chose its cut and starting positions, from which r²SCAN relaxed it, with its middle held. A reconstruction may have been missed.", "The remaining notes are on the crystal's structure and ground state.", "r²SCAN can choose the wrong magnetic order, or give one to a crystal that really has none."], "caution": "The crystal's structure or ground state is in some doubt; see the notes after the results.", "values": {"surface_energy_J_per_m2": 0.8, "ionisation_energy_eV": 4.6, "electron_affinity_eV": 3.95, "ionisation_energy_hse06_eV": 5.46, "electron_affinity_hse06_eV": 2.67, "gap_at_face_eV": 0.47, "empty_surface_states_below_conduction_bottom_eV": 0.18, "tensile_surface_stress_averaged_over_directions_N_per_m": 0.2, "outer_atoms_move_out_from_slab_middle_A": {"O": -0.3}, "moment_within_spheres_of_topmost_atoms_μB": {"Cu": 0.48}, "their_moment_within_spheres_in_the_crystal_μB": {"Cu": 0.57}}, "structure": {"cell": {"a": 5.469, "b": 10.918, "c": 3.56}, "sites": [["Sr", "2a", 0, 0, 0], ["Cu", "2c", 0.5, 0, 0.5], ["Cu", "4j", 0, 0.249, 0.5], ["O", "8q", 0.2525, 0.126, 0.5]], "relaxed_in": "r²SCAN", "starting_structure": "a calculated one, made by putting other elements into a structure from the Materials Project or the Crystallography Open Database and relaxing it with the learned potential PET-OMat", "slab": {"atoms": 96, "thickness_A": 17.3, "surface_cell": {"a": 6.11, "b": 12.16, "gamma": 95.7}}}, "ground_state": {"method": "r²SCAN", "program": "dft", "energy_above_hull_meV_per_atom": 27, "magnetic_order": "antiferromagnetic"}, "notes_on_the_results": {"notes": ["The remaining notes are on the crystal's structure and ground state.", "Without a U, the gap in r²SCAN of a compound with moments on an open d shell can be several times too narrow."]}, "run_times": {"this_property": ["The learned potential PET-OMat, first guess at the structure, which DFT may not use (16 atoms): 9 s on 4 vCPUs (AMD EPYC).", "The learned potential PET-OMat, screening and relaxations of candidate slabs, 4 runs: from 55 s (at most 96 atoms, 1 face) to 6.0 min (at most 96 atoms, 13 faces) on 16 vCPUs, summing to 9.4 min.", "r²SCAN relaxation in a fixed cell, 6 runs (spin-polarised, cell with vacuum): from 95 s (64 atoms, 8 k-points, 5 steps) to 6.6 min (144 atoms, 8 k-points, 4 steps) on 16 vCPUs (AMD EPYC), summing to 20 min.", "r²SCAN single point, 12 runs (spin-polarised): from 24 s (16 atoms, 180 k-points) to 3.0 min (96 atoms, 15 k-points, cell with vacuum) on 16 vCPUs (AMD EPYC), summing to 18 min.", "r²SCAN single point with band energies, 3 runs (spin-polarised, cell with vacuum): from 4.3 min (96 atoms, 15 k-points, bands at 17 k-points) to 8.8 min (144 atoms, 8 k-points, bands at 14 k-points) on 16 vCPUs (AMD EPYC), summing to 18 min.", "r²SCAN single point with band energies, 2 runs (16 atoms, bands at 1 k-point, spin-polarised): 18 s (45 k-points) and 34 s (108 k-points) on 4 vCPUs (AMD EPYC).", "HSE06 single point with band energies (16 atoms, 45 k-points, bands at 4 k-points, spin-polarised): 81 s on 16 vCPUs (AMD EPYC).", "HSE06 single point, 2 runs (64 atoms, 6 k-points, spin-polarised, cell with vacuum): 93 min to 1.7 h each on 32 vCPUs (AMD EPYC).", "HSE06 single point, with its SCF unconverged, 3 runs (6 k-points, spin-polarised, cell with vacuum): from 25 min (64 atoms) to 1.8 h (96 atoms) on 32 vCPUs, summing to 3.1 h.", "Together these used 222 vCPU-hours.", "These runs were for 3 cuts of its faces together."]}}